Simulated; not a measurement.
{"formula": "RhIrGe4", "space_group": "C2/c", "property": "orbital make-up of the electronic states", "method": {"name": "r²SCAN, with Löwdin's projections of the states", "program": "our DFT code", "known_error": "In our tests on 61 crystals, our DFT code and VASP agreed within 0.05 eV on a centre and 1 point on a share nine times in ten, but another choice of orbitals often changes a share by 10 to 60% of itself, and typically moves a centre by 0.1 eV, or by 0.3 for an early metal's d and 0.7 for a metal's p."}, "notes": ["Our DFT code projects the states on free atoms' orbitals, made orthogonal by Löwdin's method, and our own script averages over energy, so counts and shares are approximate.", "A shell's centre is the mean energy of the middle 80% of its filled states, over all its element's atoms, and its marks are the means around their 10% and 90% points. Its count includes its share of the bonds, so a formally empty shell has one too.", "Energies are from the Fermi level, and states are counted down to −12 eV, or −17 for Ge 4s and Ge 4p. A shell may have gaps between its marks, so its centre is a mean and needn't be a level. Weight in a distant band can pull a mark far out, and the centre too.", "Densities of states are of both spins, and are converged to about 5%, except beside narrow peaks and in dips. Those at the Fermi level are averaged over about 0.1 eV, so beside a steep edge they take in its tail.", "The rest of the states lies in shells that aren't named, such as most elements' outer s, or in no orbital, as between the atoms. Most metals' empty p shells aren't projected on, so their neighbours' counts and shares take in part of that weight.", "These states are calculated without spin–orbit coupling, which would split Ir 5d."], "structure": {"cell": {"a": 8.343, "b": 8.343, "c": 7.215, "beta": 125.06}, "sites": [["Rh", "4e", 0, 0.1248, 0.25], ["Ir", "4e", 0, 0.625, 0.25], ["Ge", "8f", 0.1249, 0.1244, 0.9999], ["Ge", "8f", 0.1263, 0.3742, 0.4998]], "relaxed_in": "r²SCAN", "starting_structure": "a calculated one from the Alexandria database"}, "values": {"filled_shells": {"Rh 4d": {"electrons_per_atom": 8.4, "centre_eV": -2.93, "lower_mark_eV": -5.6, "upper_mark_eV": -1.1}, "Ir 5d": {"electrons_per_atom": 8.1, "centre_eV": -3.15, "lower_mark_eV": -6.1, "upper_mark_eV": -1.1}, "Ge 4s": {"electrons_per_atom": 1.4, "centre_eV": -8.79, "lower_mark_eV": -11.4, "upper_mark_eV": -2.7}, "Ge 4p": {"electrons_per_atom": 2.5, "centre_eV": -4.0, "lower_mark_eV": -8.7, "upper_mark_eV": -0.6}}, "states_at_the_fermi_level_per_eV_per_atom": 0.39, "mean_states_per_eV_per_atom_in_ranges_from_the_fermi_level": {"−1.5 to 0 eV": 0.57, "−0.3 to 0 eV": 0.45, "0 to 0.3 eV": 0.32, "0 to 1.5 eV": 0.32}, "shares_at_the_fermi_level_percent": {"Ge 4p": 56, "Ir 5d": 14, "Rh 4d": 12, "Ge 4s": 10, "the rest": 6}, "states_at_the_fermi_level_per_eV_per_atom_of_its_element": {"Rh 4d": 0.29, "Ir 5d": 0.34, "Ge 4s": 0.061, "Ge 4p": 0.33}}, "ground_state": {"method": "r²SCAN", "program": "our DFT code", "energy_above_hull_meV_per_atom": 73, "magnetic_order": "none"}, "notes_on_the_results": {"notes": ["Within 1.5 eV of the Fermi level the density of states, per eV and atom and averaged over about 0.1 eV, is highest (0.69) at −0.75 eV. Within 1.5 eV of the Fermi level it is lowest (0.21) at +0.45 eV.", "The remaining notes are on the crystal's structure and ground state.", "The crystal's structure is within 0.1 Å of space group I4_1/amd."]}, "run_times": {"this_property": ["Our DFT code, r²SCAN single point with density of states (12 atoms, 294 k-points, 1,859-point k-mesh for the density of states): 66 s on 16 vCPUs (Intel Xeon)."]}}